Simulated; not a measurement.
{"formula": "HfGeO4", "space_group": "I4_1/a", "property": "the elastic constants, and the bulk, shear and Young's moduli", "method": {"name": "small strains, starting from the crystal as relaxed in r²SCAN", "program": "our DFT code", "run_in": "r²SCAN", "as_run": ["Our DFT code strained the relaxed crystal, in r²SCAN."], "in_general": "The cell is strained slightly along each independent direction, its atoms are relaxed, and the elastic constants are read from the stresses, in the ground state's own method and magnetic order. The moduli are Hill's means for a dense polycrystal at 0 K. They say how a perfect crystal gives at first, and nothing of when it yields or breaks. Our DFT code, VASP or ABINIT gives the forces and stresses, and our own scripts fit the constants to them. Outside our DFT code they also relax the atoms, and they correct VASP's stress for its cutoff."}, "notes": ["Our DFT code strained the relaxed crystal, in r²SCAN."], "structure": {"origin_choice": 2, "cell": {"a": 4.854, "c": 10.52}, "sites": [["Hf", "4a", 0, 0.25, 0.125], ["Ge", "4b", 0, 0.25, 0.625], ["O", "16f", 0.1725, 0.0183, 0.2933]], "relaxed_in": "r²SCAN", "starting_structure": "a measured one from the Crystallography Open Database"}, "values": {"bulk_modulus_in_GPa": 238, "shear_modulus_in_GPa": 104, "Young's_modulus_in_GPa": 272}, "notes_on_the_results": {"notes": ["Elastic constants in GPa (atoms relaxed under strains of about 1%, x along a and y in the plane of a and b): C₁₁ = 443, C₁₂ = 183, C₁₃ = 144, C₃₃ = 341, C₄₄ = 84.1, C₆₆ = 114, C₁₆ = 24.8.", "A polycrystal, by Hill's mean: bulk modulus 238 GPa, shear modulus 104 GPa, Young's modulus 272 GPa, Poisson's ratio 0.31."]}, "run_times": {"this_calculation": ["Our DFT code, r²SCAN relaxation in a fixed cell for the elastic constants, 5 runs (12 atoms, 144 k-points): from 6 s (1 step) to 27 s (5 steps) on 4 vCPUs, summing to 94 s."]}}